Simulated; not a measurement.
{"series": "A free film of a compound in the phase monoclinic (P2₁/c) with (001) faces, 6 layers of cations thick, at its crystal's own lattice, with 1 × (O replaced by NH) on each face of the cell", "what_changes": "the compound", "about": "These values are gathered from the members' own records, and the series may have further members that aren't given here. A pair of members is compared in the methods that have both. The methods disagree on it if two put it in opposite orders, each by more than any stated margin, and it's otherwise too close to tell if one is within that margin. Signs are counted likewise. A percentage is null where the mean size is within the margin. Agreement between methods doesn't show that they're right.", "quantities": [{"quantity": "the mean surface energy of its two faces, against free NH3 and H2O at 0 K, in J/m²", "methods_and_checks": ["Single points, in VASP unless another code is named, on r²SCAN+rVV10 structures that the learned potential PET-MAD searched, at 0 K with static nuclei. One-shot HSE06 is HSE06's energy and levels on r²SCAN+rVV10's orbitals, without self-consistency. It hasn't been checked against measurements. A search with twice the effort, from another seed, found a lower form, by over 0.02 J/m², in 3 of 34 films with an ending or moved ions that keep their phase. The largest gain was 0.09 J/m², or 8% of their mean surface energy. The records give the forms so found, but a film with no such start may have missed as much."], "members": [{"member": "HfO2", "r²SCAN+rVV10": 2.666, "r²SCAN": 2.422, "PBEsol": 2.302, "LDA": 2.576, "one-shot HSE06": 2.229, "HSE06": 2.223}, {"member": "ZrO2", "r²SCAN+rVV10": 2.496, "r²SCAN": 2.272, "PBEsol": 2.196, "LDA": 2.474, "one-shot HSE06": 2.13, "HSE06": 2.134}, {"member": "Hf0.5Zr0.5O2", "r²SCAN+rVV10": 2.575, "r²SCAN": 2.342, "PBEsol": 2.244, "LDA": 2.518, "one-shot HSE06": 2.175, "HSE06": 2.174}], "agreement": {"margin": 0.02, "all methods": {"on_each_member's_sign": {"agree": 3, "disagree": 0}, "on_each_pair's_order": {"agree": 3, "disagree": 0}}, "r²SCAN against r²SCAN+rVV10": {"on_each_member's_sign": {"agree": 3, "disagree": 0}, "on_each_pair's_order": {"agree": 3, "disagree": 0}, "mean_difference": -0.234, "mean_absolute_difference_as_percent_of_the_mean_size": 9.1, "mean_absolute_difference_in_changes_between_members_as_percent_of_their_mean_size": 11.8}, "PBEsol against r²SCAN+rVV10": {"on_each_member's_sign": {"agree": 3, "disagree": 0}, "on_each_pair's_order": {"agree": 3, "disagree": 0}, "mean_difference": -0.332, "mean_absolute_difference_as_percent_of_the_mean_size": 12.9, "mean_absolute_difference_in_changes_between_members_as_percent_of_their_mean_size": 37.6}, "LDA against r²SCAN+rVV10": {"on_each_member's_sign": {"agree": 3, "disagree": 0}, "on_each_pair's_order": {"agree": 3, "disagree": 0}, "mean_difference": -0.0563, "mean_absolute_difference_as_percent_of_the_mean_size": 2.2, "mean_absolute_difference_in_changes_between_members_as_percent_of_their_mean_size": 40.0}, "one-shot HSE06 against r²SCAN+rVV10": {"on_each_member's_sign": {"agree": 3, "disagree": 0}, "on_each_pair's_order": {"agree": 3, "disagree": 0}, "mean_difference": -0.401, "mean_absolute_difference_as_percent_of_the_mean_size": 15.5, "mean_absolute_difference_in_changes_between_members_as_percent_of_their_mean_size": 41.8}, "HSE06 against r²SCAN+rVV10": {"on_each_member's_sign": {"agree": 3, "disagree": 0}, "on_each_pair's_order": {"agree": 3, "disagree": 0}, "mean_difference": -0.402, "mean_absolute_difference_as_percent_of_the_mean_size": 15.6, "mean_absolute_difference_in_changes_between_members_as_percent_of_their_mean_size": 47.6}}}, {"quantity": "the film's energy over the compound's usual crystal, against free NH3 and H2O at 0 K, in meV per cation", "methods_and_checks": ["Single points, in VASP unless another code is named, on r²SCAN+rVV10 structures that the learned potential PET-MAD searched, at 0 K with static nuclei. One-shot HSE06 is HSE06's energy and levels on r²SCAN+rVV10's orbitals, without self-consistency. It hasn't been checked against measurements. A search with twice the effort, from another seed, found a lower form, by over 0.02 J/m², in 3 of 34 films with an ending or moved ions that keep their phase. The largest gain was 0.09 J/m², or 8% of their mean surface energy. The records give the forms so found, but a film with no such start may have missed as much."], "members": [{"member": "HfO2", "r²SCAN+rVV10": 731.0, "r²SCAN": 664.3, "PBEsol": 631.3, "LDA": 706.5, "one-shot HSE06": 611.2, "HSE06": 609.5}, {"member": "ZrO2", "r²SCAN+rVV10": 697.1, "r²SCAN": 634.6, "PBEsol": 613.2, "LDA": 691.0, "one-shot HSE06": 595.0, "HSE06": 595.8}, {"member": "Hf0.5Zr0.5O2", "r²SCAN+rVV10": 713.1, "r²SCAN": 648.5, "PBEsol": 621.2, "LDA": 697.2, "one-shot HSE06": 602.1, "HSE06": 601.7}], "agreement": {"margin": 3.0, "all methods": {"on_each_member's_sign": {"agree": 3, "disagree": 0}, "on_each_pair's_order": {"agree": 3, "disagree": 0}}, "r²SCAN against r²SCAN+rVV10": {"on_each_member's_sign": {"agree": 3, "disagree": 0}, "on_each_pair's_order": {"agree": 3, "disagree": 0}, "mean_difference": -64.6, "mean_absolute_difference_as_percent_of_the_mean_size": 9.1, "mean_absolute_difference_in_changes_between_members_as_percent_of_their_mean_size": 12.4}, "PBEsol against r²SCAN+rVV10": {"on_each_member's_sign": {"agree": 3, "disagree": 0}, "on_each_pair's_order": {"agree": 3, "disagree": 0}, "mean_difference": -91.8, "mean_absolute_difference_as_percent_of_the_mean_size": 12.9, "mean_absolute_difference_in_changes_between_members_as_percent_of_their_mean_size": 46.6}, "LDA against r²SCAN+rVV10": {"on_each_member's_sign": {"agree": 3, "disagree": 0}, "on_each_pair's_order": {"agree": 3, "disagree": 0}, "mean_difference": -15.5, "mean_absolute_difference_as_percent_of_the_mean_size": 2.2, "mean_absolute_difference_in_changes_between_members_as_percent_of_their_mean_size": 54.3}, "one-shot HSE06 against r²SCAN+rVV10": {"on_each_member's_sign": {"agree": 3, "disagree": 0}, "on_each_pair's_order": {"agree": 3, "disagree": 0}, "mean_difference": -111.0, "mean_absolute_difference_as_percent_of_the_mean_size": 15.5, "mean_absolute_difference_in_changes_between_members_as_percent_of_their_mean_size": 52.2}, "HSE06 against r²SCAN+rVV10": {"on_each_member's_sign": {"agree": 3, "disagree": 0}, "on_each_pair's_order": {"agree": 3, "disagree": 0}, "mean_difference": -111.0, "mean_absolute_difference_as_percent_of_the_mean_size": 15.6, "mean_absolute_difference_in_changes_between_members_as_percent_of_their_mean_size": 59.6}}}, {"quantity": "the film's gap, in eV", "methods_and_checks": ["Single points, in VASP unless another code is named, on r²SCAN+rVV10 structures that the learned potential PET-MAD searched, at 0 K with static nuclei. One-shot HSE06 is HSE06's energy and levels on r²SCAN+rVV10's orbitals, without self-consistency. The crystals' ionisation energies in HSE06, one-shot or self-consistent, against 9 from photoemission on oxides and GaN: 7% off on average (our mark is 10%), and 3 are too large in size; the changes between them are 71% off (mark 50%), and 24 of 27 go the right way. This missed our marks. A search with twice the effort, from another seed, found a lower form, by over 0.02 J/m², in 3 of 34 films with an ending or moved ions that keep their phase. The largest gain was 0.09 J/m², or 8% of their mean surface energy. The records give the forms so found, but a film with no such start may have missed as much. With hydrogen on the faces, the levels depend on which of several nearly tied arrangements is lowest. In 33 of our first 94 watered films with several forms, those within 0.1 eV of each other differed by over 0.5 eV in the vacuum's step, and by up to 1.9 eV, or 30% of an ionisation energy. One-shot gaps are wider than self-consistent ones by 10% in TiO2, 32% in CeO2, and within 5% of them in our other compounds that had both."], "members": [{"member": "HfO2", "r²SCAN+rVV10": 3.34, "one-shot HSE06": 4.32, "HSE06": 4.23}, {"member": "ZrO2", "r²SCAN+rVV10": 3.09, "one-shot HSE06": 4.07, "HSE06": 3.98}, {"member": "Hf0.5Zr0.5O2", "r²SCAN+rVV10": 3.03, "one-shot HSE06": 4.02, "HSE06": 3.93}], "agreement": {"margin": 0.05, "all methods": {"on_each_member's_sign": {"agree": 3, "disagree": 0}, "on_each_pair's_order": {"agree": 2, "disagree": 0, "too_close_to_tell": 1}}, "one-shot HSE06 against r²SCAN+rVV10": {"on_each_member's_sign": {"agree": 3, "disagree": 0}, "on_each_pair's_order": {"agree": 2, "disagree": 0, "too_close_to_tell": 1}, "mean_difference": 0.983, "mean_absolute_difference_as_percent_of_the_mean_size": 31.2, "mean_absolute_difference_in_changes_between_members_as_percent_of_their_mean_size": 3.2}, "HSE06 against r²SCAN+rVV10": {"on_each_member's_sign": {"agree": 3, "disagree": 0}, "on_each_pair's_order": {"agree": 2, "disagree": 0, "too_close_to_tell": 1}, "mean_difference": 0.893, "mean_absolute_difference_as_percent_of_the_mean_size": 28.3, "mean_absolute_difference_in_changes_between_members_as_percent_of_their_mean_size": 3.2}}}, {"quantity": "the crystal's ionisation energy through the film's faces, as their mean, in eV", "methods_and_checks": ["Single points, in VASP unless another code is named, on r²SCAN+rVV10 structures that the learned potential PET-MAD searched, at 0 K with static nuclei. One-shot HSE06 is HSE06's energy and levels on r²SCAN+rVV10's orbitals, without self-consistency. The crystals' ionisation energies in HSE06, one-shot or self-consistent, against 9 from photoemission on oxides and GaN: 7% off on average (our mark is 10%), and 3 are too large in size; the changes between them are 71% off (mark 50%), and 24 of 27 go the right way. This missed our marks. A search with twice the effort, from another seed, found a lower form, by over 0.02 J/m², in 3 of 34 films with an ending or moved ions that keep their phase. The largest gain was 0.09 J/m², or 8% of their mean surface energy. The records give the forms so found, but a film with no such start may have missed as much. With hydrogen on the faces, the levels depend on which of several nearly tied arrangements is lowest. In 33 of our first 94 watered films with several forms, those within 0.1 eV of each other differed by over 0.5 eV in the vacuum's step, and by up to 1.9 eV, or 30% of an ionisation energy. One-shot gaps are wider than self-consistent ones by 10% in TiO2, 32% in CeO2, and within 5% of them in our other compounds that had both."], "members": [{"member": "HfO2", "r²SCAN+rVV10": 6.76, "one-shot HSE06": 7.5, "HSE06": 7.47}, {"member": "ZrO2", "r²SCAN+rVV10": 6.65, "one-shot HSE06": 7.38, "HSE06": 7.36}, {"member": "Hf0.5Zr0.5O2", "r²SCAN+rVV10": 6.68, "one-shot HSE06": 7.42, "HSE06": 7.38}], "agreement": {"margin": 0.05, "all methods": {"on_each_member's_sign": {"agree": 3, "disagree": 0}, "on_each_pair's_order": {"agree": 2, "disagree": 0, "too_close_to_tell": 1}}, "one-shot HSE06 against r²SCAN+rVV10": {"on_each_member's_sign": {"agree": 3, "disagree": 0}, "on_each_pair's_order": {"agree": 2, "disagree": 0, "too_close_to_tell": 1}, "mean_difference": 0.737, "mean_absolute_difference_as_percent_of_the_mean_size": 11.0, "mean_absolute_difference_in_changes_between_members_as_percent_of_their_mean_size": 9.1}, "HSE06 against r²SCAN+rVV10": {"on_each_member's_sign": {"agree": 3, "disagree": 0}, "on_each_pair's_order": {"agree": 2, "disagree": 0, "too_close_to_tell": 1}, "mean_difference": 0.707, "mean_absolute_difference_as_percent_of_the_mean_size": 10.6, "mean_absolute_difference_in_changes_between_members_as_percent_of_their_mean_size": 9.1}}}, {"quantity": "the energy of the change from the bare film, against free NH3 and H2O at 0 K, in eV for each (O replaced by NH)", "methods_and_checks": ["Single points, in VASP unless another code is named, on r²SCAN+rVV10 structures that the learned potential PET-MAD searched, at 0 K with static nuclei. One-shot HSE06 is HSE06's energy and levels on r²SCAN+rVV10's orbitals, without self-consistency. It hasn't been checked against measurements. A search with twice the effort, from another seed, found a lower form, by over 0.02 J/m², in 3 of 34 films with an ending or moved ions that keep their phase. The largest gain was 0.09 J/m², or 8% of their mean surface energy. The records give the forms so found, but a film with no such start may have missed as much."], "members": [{"member": "HfO2", "r²SCAN+rVV10": 1.04, "r²SCAN": 1.078, "PBEsol": 0.992, "LDA": 0.967, "one-shot HSE06": 1.007, "HSE06": 1.004}, {"member": "ZrO2", "r²SCAN+rVV10": 1.124, "r²SCAN": 1.161, "PBEsol": 1.087, "LDA": 1.064, "one-shot HSE06": 1.097, "HSE06": 1.102}, {"member": "Hf0.5Zr0.5O2", "r²SCAN+rVV10": 1.081, "r²SCAN": 1.117, "PBEsol": 1.037, "LDA": 1.017, "one-shot HSE06": 1.05, "HSE06": 1.051}], "agreement": {"margin": 0.03, "all methods": {"on_each_member's_sign": {"agree": 3, "disagree": 0}, "on_each_pair's_order": {"agree": 3, "disagree": 0}}, "r²SCAN against r²SCAN+rVV10": {"on_each_member's_sign": {"agree": 3, "disagree": 0}, "on_each_pair's_order": {"agree": 3, "disagree": 0}, "mean_difference": 0.037, "mean_absolute_difference_as_percent_of_the_mean_size": 3.4, "mean_absolute_difference_in_changes_between_members_as_percent_of_their_mean_size": 2.4}, "PBEsol against r²SCAN+rVV10": {"on_each_member's_sign": {"agree": 3, "disagree": 0}, "on_each_pair's_order": {"agree": 3, "disagree": 0}, "mean_difference": -0.043, "mean_absolute_difference_as_percent_of_the_mean_size": 4.0, "mean_absolute_difference_in_changes_between_members_as_percent_of_their_mean_size": 13.1}, "LDA against r²SCAN+rVV10": {"on_each_member's_sign": {"agree": 3, "disagree": 0}, "on_each_pair's_order": {"agree": 3, "disagree": 0}, "mean_difference": -0.0657, "mean_absolute_difference_as_percent_of_the_mean_size": 6.1, "mean_absolute_difference_in_changes_between_members_as_percent_of_their_mean_size": 15.5}, "one-shot HSE06 against r²SCAN+rVV10": {"on_each_member's_sign": {"agree": 3, "disagree": 0}, "on_each_pair's_order": {"agree": 3, "disagree": 0}, "mean_difference": -0.0303, "mean_absolute_difference_as_percent_of_the_mean_size": 2.8, "mean_absolute_difference_in_changes_between_members_as_percent_of_their_mean_size": 7.1}, "HSE06 against r²SCAN+rVV10": {"on_each_member's_sign": {"agree": 3, "disagree": 0}, "on_each_pair's_order": {"agree": 3, "disagree": 0}, "mean_difference": -0.0293, "mean_absolute_difference_as_percent_of_the_mean_size": 2.7, "mean_absolute_difference_in_changes_between_members_as_percent_of_their_mean_size": 16.7}}}, {"quantity": "the mean surface stress, in N/m", "methods_and_checks": ["Single points, in VASP unless another code is named, on r²SCAN+rVV10 structures that the learned potential PET-MAD searched, at 0 K with static nuclei. One-shot HSE06 is HSE06's energy and levels on r²SCAN+rVV10's orbitals, without self-consistency. It hasn't been checked against measurements. A search with twice the effort, from another seed, found a lower form, by over 0.02 J/m², in 3 of 34 films with an ending or moved ions that keep their phase. The largest gain was 0.09 J/m², or 8% of their mean surface energy. The records give the forms so found, but a film with no such start may have missed as much."], "members": [{"member": "HfO2", "r²SCAN+rVV10": 3.18}, {"member": "ZrO2", "r²SCAN+rVV10": 3.17}, {"member": "Hf0.5Zr0.5O2", "r²SCAN+rVV10": 3.1}]}]}